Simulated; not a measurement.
{"formula": "Nb2O5", "space_group": "C2", "property": "band gap under pressure", "method": {"name": "r²SCAN, from cells of slightly less and more volume with the shape and atoms relaxed, at 0 K", "program": "dft", "known_error": "In our tests of r²SCAN on nine mostly stiff crystals without moments, the gap's dE/d ln V was on average 1.0 eV from the measured one and its dE/dP 7 meV per GPa, though a soft crystal's error per GPa can be many times that."}, "notes": ["The remaining notes are on the crystal's structure and ground state.", "The gap in r²SCAN is typically 20 to 30% too narrow, by our tests."], "caution": "Some of these results are doubtful; see the notes after them.", "structure": {"cell": {"a": 6.089, "b": 5.152, "c": 5.763, "beta": 118.44}, "sites": [["Nb", "4c", 0.1908, 0, 0.7944], ["O", "2a", 0, 0.2421, 0], ["O", "4c", 0.0765, 0.6739, 0.8529], ["O", "4c", 0.1758, 0.0224, 0.4633]], "relaxed_in": "r²SCAN", "starting_structure": "a calculated one from the Materials Project"}, "values": {"gap_slope_with_pressure_meV_per_GPa": null, "gap_slope_with_log_volume_eV": null, "least_direct_gap_slope_with_log_volume_eV": null, "hydrostatic_bulk_modulus_GPa": null}, "ground_state": {"method": "r²SCAN", "program": "dft", "energy_above_hull_meV_per_atom": 354, "band_gap_eV": 2.31, "magnetic_order": "none"}, "notes_on_the_results": {"notes": ["Under pressure the stress doesn't follow the strain smoothly, as happens near a transition, so the numbers that follow may be far off, and don't count as results. With 2% less and more volume (steps of 0.02 in ln V), and the shape and atoms relaxed, the pressure changes by +1.12 and −0.60 GPa, which is a bulk modulus of 42.9 GPa. Each 1% of volume changes a by 0.70%, b by 0.48% and c by 0.19%, and the angles too. The r²SCAN gap changes by −23 meV when squeezed and by +38 meV when stretched. Those make no single slope. The squeezed side alone gives a dE/d ln V of 1.16 eV and the stretched side 1.89, and neither counts as a result. The least direct gap changes by −65 meV when squeezed and by −20 meV when stretched. Those make no single slope. The squeezed side alone gives a dE/d ln V of 3.24 eV and the stretched side −0.99, and neither counts as a result.", "A small strain leads to a lower energy, so the structure may be unstable, and these results are for it with its symmetry kept.", "The remaining notes are on the crystal's structure and ground state.", "The crystal lies 354 meV per atom above another structure of this formula, a measured one (COD 1528678) in space group C2/c."]}, "run_times": {"this_property": ["r²SCAN relaxation in a fixed cell, 9 runs (7 atoms, 490 k-points): from 7 s (3 steps) to 14 s (5 steps) on 16 vCPUs (AMD EPYC), summing to 88 s.", "r²SCAN single point with band energies, 3 runs (7 atoms): from 10 s (128 k-points, bands at 102 k-points) to 11 s (120 k-points, bands at 108 k-points) on 4 vCPUs (AMD EPYC), summing to 31 s.", "Together these used 26 vCPU-minutes."]}}